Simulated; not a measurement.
{"formula": "Y7Ge3N2", "space_group": "Cmmm", "property": "Bader charges", "method": {"name": "r²SCAN, with Bader's analysis of the density", "program": "our DFT code", "known_error": "In our tests on over 100 crystals, our DFT code's and VASP's mean charges of an element differed by 0.01 e in the median, and by about 0.3 e at most, in perchlorates, where our DFT code's match a calculation with all the electrons."}, "notes": ["Sites are numbered by element in the order of the structure's list, and are given only where an element's atoms differ by 0.05 e or more.", "A Bader charge is not an oxidation state: in a salt it's usually smaller, and in an alloy it also counts how the atoms share the space.", "Our own script averages the atoms' charges, and gives any maximum of the density on a bond between two like atoms of a non-metal or metalloid to those atoms.", "Electrons between the atoms, as in an electride, count as an atom's unless the density has a maximum there."], "structure": {"cell": {"a": 4.718, "b": 23.901, "c": 4.578}, "sites": [["Y", "2a", 0, 0, 0], ["Y", "4i", 0, 0.2014, 0], ["Y", "4i", 0, 0.3978, 0], ["Y", "4j", 0, 0.0975, 0.5], ["Ge", "2c", 0.5, 0, 0.5], ["Ge", "4j", 0, 0.3137, 0.5], ["N", "4i", 0, 0.1006, 0]], "relaxed_in": "r²SCAN", "starting_structure": "a calculated one from the Alexandria database"}, "values": {"mean_charges_e": {"Y": 1.52, "Ge": -2.17, "N": -2.06}, "charges_of_unlike_sites_e": {"Y1": 1.48, "Y2": 1.49, "Y3": 1.55, "Y4": 1.54, "Ge1": -2.3, "Ge2": -2.1}, "mean_basin_volumes_Å3": {"Y": 16.8, "Ge": 37.2, "N": 14.6}}, "ground_state": {"method": "r²SCAN", "program": "our DFT code", "energy_above_hull_meV_per_atom": 220, "magnetic_order": "none"}, "run_times": {"this_property": ["Our DFT code, r²SCAN single point with Bader charges (12 atoms, 432 k-points): 12 s on 16 vCPUs (Intel Xeon)."]}}